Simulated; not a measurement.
{"material": "amorphous SiO₂/largely crystalline HfO₂ with an oxide layer of 50% La and 50% Li", "family": "dipole layers between amorphous silica and largely crystalline hafnia", "design": {"dopant": "La", "codopant": "Li", "share": 50}, "added_cations_1e14_per_cm2": {"La": 3.63, "Li": 3.63}, "method": "Learned potentials made this structure. NEP89 quenched the two films, and PET-MAD relaxed them, and then, with every mass set to 25 u, melted the middle of the stack at 5000 K, held it at 3200 K for 4.5 ps, cooled it to 1400 K in 9 ps and then to 100 K, and relaxed it. r²SCAN at 500 eV (PAW, Γ point, dipole correction) then relaxed it for up to 12 steps, towards 0.12 eV/Å. Atoms tagged 0 stayed where the potentials put them, and those tagged 2 moved as one body. The undoped stacks' and crystalline oxides' values were calculated beforehand in the DFT code, with the same PAW files. A threshold shift is the vacuum step of a blank, which is the same stack with a layer of HfO₂, less this stack's.", "check_against_measurements": "This method missed its check: for six elements, differences between mean shifts were 0.32 V off, where 0.25 was allowed and predicting no change gives 0.44. That supports a large change's direction, and not its size. The other quantities are unchecked. No measured shift was compared for Li.", "limits": "There is no silicon channel, gate metal or fixed charge, and the layer was put at the interface by hand. The potentials have no explicit long-range electrostatics. PET-MAD's energies favour large dipoles more than r²SCAN's do, so it probably exaggerates differences between layers. The slab's free faces can set its gap. The melt's height is fixed by an assumed volume for each oxide, which the added thickness mostly repeats.", "note": "This is one small glass. Its step scatters from glass to glass by 0.6 to 1.2 V, depending on the layer, so only the mean of many is a prediction. A state's shares are as the DFT code divides it among the atoms, and another division would give other shares.", "zero_of_the_shifts": "The blank only adds HfO₂ to HfO₂, which should shift nothing, yet its vacuum step lies 0.26 ± 0.05 V from that of the stack with no layer, for an unknown cause. So the zero of these shifts is unsure by about that much, and those from the blank were mostly more negative than the measured ones.", "threshold_shift_of_all_cells_V": {"mean": -0.989, "standard_error": 0.079, "cells": 128, "mean_from_the_stack_with_no_layer": -0.724}, "r2SCAN": {"vacuum_step_hafnia_less_silica_eV": 0.059, "slab_gap_eV": 3.441, "highest_filled_state_shares": {"O": 0.93, "Si": 0.0, "Hf": 0.07, "Li": 0.0, "La": 0.0}, "lowest_empty_state_shares": {"O": 0.67, "Si": 0.31, "Hf": 0.0, "Li": 0.02, "La": 0.01}, "threshold_shift_V": -1.035, "largest_force_left_eV_per_angstrom": 1.016, "dopants": {"La": {"effective_coordination_number": 5.04, "oxygen_bond_angstrom": 2.413, "share_of_its_oxygens_on_Si": 0.33, "share_of_its_oxygens_on_Hf": 0.8}, "Li": {"effective_coordination_number": 3.05, "oxygen_bond_angstrom": 1.942, "share_of_its_oxygens_on_Si": 0.57, "share_of_its_oxygens_on_Hf": 0.64}}, "Si_O_Si_bridges": 43, "oxygens_on_one_Si": 10, "O_O_bonds": 0}, "structure_from_the_learned_potentials": {"cell_angstrom": [10.5, 10.5, 29.0], "elements": "O O O O O O Si O Si Si Si O O O O O Si Si Si O O O O O O Si Si Si O O O Si O O O O Si O O O O Si O O O O Si Si O O Si Si O O Si O O O O O Si Si Si Si O O O Si O O O Si O O Hf O O Hf O Hf O O O Hf O Hf O O O O Hf O Hf Hf Hf Hf O O O O O O Hf O O O Hf O Hf O O O O Hf O O Hf Hf O O O Hf O O Hf O Hf O O O Hf Hf O O O Hf Hf O O O O Hf O O Li O La O O O O O La La Li O La O Li Li", "tags": "1011100110110100010100100110001000010111100100001000111100111110010101012111221222212211122121112112112221111211222212122112211221112212211122211111111111111111", "positions_angstrom": [[7.796, 2.526, 10.233], [5.072, 6.774, 6.788], [9.223, 3.501, 12.239], [0.434, 5.519, 12.571], [2.692, 0.241, 12.617], [7.881, 7.636, 6.451], [1.552, 8.604, 6.793], [7.843, 9.578, 12.648], [3.113, 5.903, 9.972], [4.148, 9.952, 6.626], [0.082, 2.769, 17.044], [4.195, 7.154, 10.222], [2.979, 3.093, 6.695], [4.092, 0.522, 10.509], [3.766, 5.393, 8.518], [9.77, 1.144, 8.882], [4.413, 2.364, 6.926], [6.924, 0.204, 13.286], [8.202, 1.289, 9.286], [3.285, 4.541, 10.944], [1.189, 4.68, 8.277], [5.832, 3.13, 6.618], [4.161, 2.438, 12.248], [2.469, 7.542, 7.658], [9.342, 5.638, 5.73], [7.938, 9.11, 11.062], [4.089, 0.792, 12.084], [9.357, 4.074, 6.176], [6.7, 7.83, 8.642], [0.802, 9.751, 7.657], [1.558, 6.378, 9.968], [0.252, 5.694, 9.138], [4.373, 0.968, 6.078], [9.897, 6.681, 8.137], [2.63, 5.498, 6.195], [6.433, 8.393, 11.043], [3.447, 0.871, 9.08], [0.808, 3.733, 15.981], [0.836, 10.369, 10.527], [6.585, 3.895, 12.024], [1.598, 2.32, 11.617], [7.42, 2.819, 6.898], [1.883, 1.278, 8.896], [6.322, 5.828, 10.498], [0.444, 3.66, 6.088], [4.423, 2.023, 8.515], [1.805, 4.212, 6.82], [0.62, 0.262, 8.896], [7.45, 1.607, 12.733], [3.784, 10.035, 8.218], [9.432, 7.019, 6.597], [6.34, 7.835, 7.065], [5.306, 0.131, 12.933], [9.765, 5.054, 10.216], [5.846, 7.325, 10.008], [5.428, 5.139, 16.097], [8.34, 2.939, 5.49], [7.462, 1.465, 7.832], [7.046, 0.119, 14.87], [0.181, 0.289, 13.078], [2.766, 3.381, 12.076], [9.618, 5.045, 11.84], [6.708, 5.555, 12.1], [3.541, 6.37, 7.243], [8.438, 3.956, 7.574], [7.775, 10.433, 10.073], [2.795, 9.296, 5.92], [7.822, 2.849, 11.826], [5.598, 9.187, 6.5], [7.06, 1.849, 17.798], [0.24, 7.899, 6.054], [1.22, 0.673, 11.948], [7.631, 3.264, 21.492], [3.364, 10.275, 17.833], [2.26, 6.697, 19.407], [5.958, 7.139, 18.511], [7.63, 10.265, 21.492], [3.792, 1.51, 21.989], [7.348, 3.065, 15.253], [1.127, 6.759, 23.084], [7.675, 1.512, 23.449], [10.159, 6.761, 21.69], [10.158, 3.261, 21.692], [7.723, 3.128, 19.364], [2.422, 5.01, 23.46], [1.127, 3.259, 23.084], [1.023, 8.084, 18.818], [4.716, 8.632, 15.91], [1.144, 2.442, 18.21], [7.674, 5.012, 23.447], [6.382, 3.259, 23.078], [3.459, 8.498, 19.836], [9.044, 5.01, 21.976], [2.457, 3.386, 19.346], [4.899, 5.263, 18.004], [7.586, 0.016, 19.32], [10.481, 1.51, 23.505], [4.038, 3.352, 18.003], [1.243, 5.009, 19.176], [5.235, 1.509, 23.51], [8.965, 6.826, 17.742], [1.998, 8.014, 13.087], [1.128, 10.259, 23.085], [10.48, 5.011, 23.506], [2.381, 6.763, 21.503], [6.15, 1.741, 19.879], [1.026, 5.082, 14.568], [8.79, 4.996, 19.931], [7.986, 1.36, 16.157], [10.157, 10.259, 21.693], [4.928, 1.502, 16.203], [3.284, 1.455, 19.79], [4.905, 10.26, 21.697], [6.381, 6.759, 23.078], [2.422, 1.513, 23.461], [5.234, 8.509, 23.51], [4.548, 8.54, 17.84], [9.045, 1.51, 21.977], [9.23, 3.535, 17.645], [2.38, 3.264, 21.501], [7.632, 6.764, 21.491], [7.752, 6.704, 19.316], [0.395, 10.4, 18.433], [2.422, 8.512, 23.458], [3.794, 8.509, 21.987], [8.504, 8.6, 19.764], [9.963, 8.844, 17.542], [5.234, 5.01, 23.509], [7.674, 8.511, 23.446], [9.751, 5.974, 14.911], [2.065, 10.101, 19.321], [4.862, 1.352, 18.254], [10.48, 8.508, 23.506], [4.905, 3.26, 21.697], [3.477, 6.737, 17.796], [6.382, 10.258, 23.079], [9.045, 8.51, 21.976], [2.321, 6.226, 15.291], [6.776, 4.756, 18.508], [8.345, 10.102, 17.461], [4.906, 6.759, 21.695], [3.792, 5.009, 21.988], [2.38, 10.266, 21.502], [3.748, 5.07, 19.874], [5.294, 3.883, 10.395], [9.249, 8.264, 10.988], [4.983, 3.286, 14.906], [10.423, 8.998, 15.678], [9.982, 1.531, 16.149], [5.72, 6.051, 13.216], [2.612, 4.007, 13.532], [8.286, 5.897, 12.309], [10.394, 8.192, 13.283], [3.806, 7.395, 14.13], [0.356, 0.244, 15.019], [8.88, 1.522, 19.871], [8.035, 5.188, 16.036], [5.805, 9.983, 18.548], [5.226, 10.327, 15.475], [10.055, 5.124, 18.55]]}, "structure_after_r2SCAN": {"cell_angstrom": [10.5, 10.5, 29.0], "elements": "O O O O O O Si O Si Si Si O O O O O Si Si Si O O O O O O Si Si Si O O O Si O O O O Si O O O O Si O O O O Si Si O O Si Si O O Si O O O O O Si Si Si Si O O O Si O O O Si O O Hf O O Hf O Hf O O O Hf O Hf O O O O Hf O Hf Hf Hf Hf O O O O O O Hf O O O Hf O Hf O O O O Hf O O Hf Hf O O O Hf O O Hf O Hf O O O Hf Hf O O O Hf Hf O O O O Hf O O Li O La O O O O O La La Li O La O Li Li", "tags": "1011100110110100010100100110001000010111100100001000111100111110010101012111221222212211122121112112112221111211222212122112211221112212211122211111111111111111", "positions_angstrom": [[7.826, 2.614, 10.112], [5.072, 6.774, 6.788], [9.102, 3.552, 12.214], [0.386, 5.526, 12.521], [2.501, 0.354, 12.568], [7.881, 7.636, 6.451], [1.552, 8.604, 6.793], [7.588, 9.654, 12.806], [3.103, 5.97, 9.941], [4.148, 9.952, 6.626], [-0.275, 3.713, 16.855], [4.155, 7.247, 10.144], [2.979, 3.093, 6.695], [4.037, 0.544, 10.531], [3.766, 5.393, 8.518], [9.77, 1.144, 8.882], [4.413, 2.364, 6.926], [6.722, 0.412, 13.291], [8.202, 1.289, 9.286], [3.273, 4.633, 10.907], [1.189, 4.68, 8.277], [5.832, 3.13, 6.618], [4.019, 2.543, 12.207], [2.469, 7.542, 7.658], [9.342, 5.638, 5.73], [7.812, 9.229, 11.199], [3.932, 0.911, 12.091], [9.357, 4.074, 6.176], [6.7, 7.83, 8.642], [0.802, 9.751, 7.657], [1.544, 6.424, 9.934], [0.252, 5.694, 9.138], [4.373, 0.968, 6.078], [9.897, 6.681, 8.137], [2.63, 5.498, 6.195], [6.325, 8.514, 11.031], [3.447, 0.871, 9.08], [0.497, 4.535, 15.728], [0.795, 10.421, 10.533], [6.476, 3.973, 11.872], [1.519, 2.504, 11.493], [7.42, 2.819, 6.898], [1.883, 1.278, 8.896], [6.301, 5.936, 10.445], [0.444, 3.66, 6.088], [4.423, 2.023, 8.515], [1.805, 4.212, 6.82], [0.62, 0.262, 8.896], [7.274, 1.629, 12.438], [3.784, 10.035, 8.218], [9.432, 7.019, 6.597], [6.34, 7.835, 7.065], [5.104, 0.216, 12.964], [9.742, 5.08, 10.203], [5.808, 7.415, 9.994], [5.514, 6.45, 15.917], [8.34, 2.939, 5.49], [7.462, 1.465, 7.832], [6.834, 0.709, 14.823], [-0.028, 0.707, 12.947], [2.673, 3.536, 12.047], [9.558, 5.079, 11.834], [6.653, 5.607, 12.028], [3.541, 6.37, 7.243], [8.438, 3.956, 7.574], [7.732, 10.494, 10.129], [2.795, 9.296, 5.92], [7.723, 2.938, 11.697], [5.598, 9.187, 6.5], [6.773, 3.001, 17.638], [0.24, 7.899, 6.054], [1.086, 0.913, 11.858], [7.274, 4.374, 21.27], [3.053, 11.391, 17.591], [1.907, 7.764, 19.182], [5.53, 8.21, 18.42], [7.273, 11.375, 21.271], [3.435, 2.62, 21.767], [7.042, 3.994, 14.972], [0.77, 7.869, 22.862], [7.317, 2.622, 23.227], [9.802, 7.871, 21.468], [9.801, 4.371, 21.47], [7.411, 4.249, 19.172], [2.064, 6.12, 23.238], [0.77, 4.369, 22.863], [0.575, 9.03, 18.618], [4.491, 9.518, 15.782], [0.813, 3.424, 18.036], [7.317, 6.121, 23.226], [6.024, 4.368, 22.857], [3.06, 9.626, 19.597], [8.687, 6.12, 21.755], [2.152, 4.466, 19.08], [4.558, 6.385, 17.698], [7.274, 1.115, 19.156], [10.124, 2.619, 23.283], [3.774, 4.397, 17.682], [0.935, 6.059, 18.879], [4.878, 2.618, 23.288], [8.534, 7.849, 17.49], [1.89, 7.68, 13.713], [0.77, 11.368, 22.863], [10.123, 6.121, 23.284], [2.024, 7.873, 21.281], [5.84, 2.805, 19.706], [1.185, 5.829, 14.392], [8.476, 6.096, 19.706], [7.458, 2.295, 15.957], [9.8, 11.369, 21.472], [4.971, 2.32, 16.031], [2.981, 2.559, 19.576], [4.548, 11.369, 21.475], [6.024, 7.868, 22.856], [2.065, 2.623, 23.24], [4.877, 9.618, 23.288], [4.213, 9.642, 17.722], [8.687, 2.62, 21.755], [8.977, 4.646, 17.456], [2.022, 4.374, 21.28], [7.275, 7.873, 21.27], [7.36, 7.746, 19.099], [0.057, 11.405, 18.241], [2.065, 9.622, 23.237], [3.437, 9.619, 21.766], [8.177, 9.661, 19.536], [9.55, 9.844, 17.45], [4.877, 6.119, 23.288], [7.316, 9.621, 23.225], [9.898, 6.867, 14.752], [1.757, 11.277, 19.095], [4.615, 2.429, 18.08], [10.123, 9.618, 23.285], [4.548, 4.369, 21.475], [3.1, 7.858, 17.544], [6.024, 11.368, 22.857], [8.688, 9.619, 21.755], [2.981, 6.065, 15.404], [6.342, 5.835, 18.449], [7.982, 11.154, 17.317], [4.549, 7.868, 21.474], [3.435, 6.119, 21.767], [2.022, 11.375, 21.281], [3.412, 6.146, 19.611], [5.12, 3.869, 10.441], [9.147, 8.428, 11.209], [4.554, 4.33, 14.958], [10.036, 9.887, 15.566], [9.478, 2.521, 16.006], [5.647, 6.207, 13.084], [2.509, 4.251, 13.45], [8.22, 5.94, 12.289], [10.309, 8.774, 13.437], [4.042, 7.778, 14.4], [-0.163, 1.137, 14.873], [8.566, 2.627, 19.668], [7.972, 6.056, 15.716], [5.488, 11.055, 18.409], [4.931, 11.179, 15.255], [9.726, 6.246, 18.328]]}, "run_times": ["melt and quench of 2 cells with the learned potential PET-MAD, 64 runs (160 atoms): 3,018 to 5,734 s each on 4 vCPUs (AMD EPYC, Intel Xeon).", "r²SCAN relaxation, 128 runs (160 atoms): 147 to 932 s each on 16 vCPUs (AMD EPYC, Intel Xeon).", "HSE06 single point, 4 runs (160 atoms): 391 to 880 s each on 16 vCPUs (AMD EPYC, Intel Xeon)."]}